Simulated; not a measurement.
{"formula": "Ba2AuScO6", "space_group": "Fm-3m", "property": "band gap", "method": {"name": "HSE06, without phonons or spin–orbit coupling, but for the values that name the coupling", "program": "dft", "known_error": "In our one test on a compound with trivalent Cu, Ag or Au, the mixed-valent AgO, HSE06's gap was a few tenths of an eV narrower than the measured one, though it often overstates other metals' gaps between d levels."}, "notes": ["If this gap lies between the filled and the empty d levels of Au, excitations within that shell can absorb light far below it.", "The change that spin–orbit coupling makes to the gap is from HSE06 made self-consistent with it."], "structure": {"cell": {"a": 8.189}, "sites": [["Ba", "8c", 0.25, 0.25, 0.25], ["Au", "4a", 0, 0, 0], ["Sc", "4b", 0.5, 0.5, 0.5], ["O", "24e", 0.2449, 0, 0]], "relaxed_in": "r²SCAN", "starting_structure": "a calculated one from the Open Quantum Materials Database"}, "values": {"band_gap_eV": 2.98, "gap_type": "direct", "valence_top_at": "X", "conduction_bottom_at": "X", "least_direct_gap_eV": 2.98, "band_gap_with_spin_orbit_eV": 2.92, "least_direct_gap_with_spin_orbit_eV": 2.92}, "ground_state": {"method": "r²SCAN", "program": "dft", "energy_above_hull_meV_per_atom": 1, "band_gap_eV": 1.73, "band_gap_with_spin_orbit_eV": 1.66, "magnetic_order": "none"}, "notes_on_the_results": {"notes": ["In hindsight, the test on AgO probably shows no error of HSE06's."]}, "run_times": {"this_property": ["HSE06 single point (10 atoms, 4×4×4 k-mesh): 10 s on 16 vCPUs (AMD EPYC).", "HSE06 single point with band energies (10 atoms, 3×3×3 k-mesh, bands at 1 k-point): 10 s on 16 vCPUs (AMD EPYC).", "HSE06+SOC single point with band energies (10 atoms, 3×3×3 k-mesh, bands at 1 k-point): 49 s on 16 vCPUs (AMD EPYC).", "Together these used 18 vCPU-minutes."]}}